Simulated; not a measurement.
{"film": "amorphous In–Ga oxide (In:Ga = 1:2)", "defect": "one added H", "method": "Plane-wave PAW DFT in VASP 6.6.1, with the potentials In_d, Ga_d_GW, Zn, O and H, at 450 eV, in a periodic amorphous cell of about 72 metal atoms, made self-consistent at the one k-point (¼, ¼, ¼). Each run begins with a rough one in PBEsol, which in a charged cell gives a BRMIX warning, as it starts from neutral atoms. Every run is a single point at a structure that r²SCAN relaxed in our DFT code, in a cell that a learned potential had quenched. A defect's structure is a minimum from a search about one site. It needn't be the lowest there, nor its charge the stable one. The cell has one defect for about 100 O, and a uniform background cancels any charge. Its O are matched to the perfect film's by the least movement, which also names any vacant site, and a distance from the defect is from the nearest of that site and its H. r²SCAN and LAK are meta-GGAs, and HSE06 is a screened hybrid. A hyperfine coupling, as ESR or ENDOR sees it, is between the cell's one unpaired electron and a nucleus, with the atoms at rest, scalar relativity and no spin–orbit coupling. It has an isotropic (Fermi contact) part and a dipolar one, and its principal values include both. The core's polarisation is included for O, and left out for the metals. The nuclear g-factors are 5.586 for ¹H, −0.758 for ¹⁷O, 1.231 for ¹¹⁵In, 1.344 for ⁶⁹Ga and 0.350 for ⁶⁷Zn, from PySCF's table. An atom's spin is that within its own sphere, so the atoms' spins add up to less than one, and H's small sphere holds only about 37% of a neutral H atom's. The spread is the share of the atoms over which the spin lies, by the participation ratio of their spins' sizes. The pattern's standard deviation is that in field of all the ESR lines together, resolved splittings included, from the couplings of all the cell's In, Ga and H, taken as those isotopes, over all directions, at a g of 2 and in a much greater field. It isn't one line's width, and where one nucleus gives most of it, ESR may see separate lines. In, Ga and Zn count as bonded to O within 2.65, 2.35 and 2.5 Å, and to H within 2.45, 2.2 and 2.25, and H to O within 1.3.", "film's_making": "The film is modelled by 8 cubic, periodic and stoichiometric cells of 180 atoms, with no surface and no hydrogen of their own. A learned potential cooled each from a melt, at 10 K/ps from 1,900 to 700 K, at no pressure. r²SCAN relaxed the cells to zero pressure, though a cube keeps a shear stress of about 1 GPa, and aged them: it put a vacancy (neutral, and +2) or a proton at each O, or a hydride beside each metal atom, relaxed, undid that and relaxed again, and kept any form that was over 0.04 eV lower with no O–O or metal–metal bond. A wider search can still find lower ones. A sputtered or ALD film isn't made so, and its structure may differ.", "known_errors": "Such a form is almost never the stable one, and many sites have none. Of about 2,100, 99% lay over the mean of the two neighbouring charges in HSE06, and a neutral H atom by 1.7 to 3.2 eV. In eight small radicals in r²SCAN, each element's largest principal values were on average within 3% of those of PySCF with all electrons. In another, whose spin lies in a p orbital of O, r²SCAN's isotropic part there was 50% too large, and HSE06's 4%. At a Zn with spin in its d shell, the core's term that is left out can exceed the isotropic coupling. In six defects' cells in r²SCAN, four k-points moved the largest isotropic coupling by at most 3%, though in three the gap closed, so a larger cell, which wasn't tried, might not hold the electron so. LAK's and HSE06's values are at r²SCAN's structure, and would differ at their own. No second code has repeated a film.", "lab_check": "Against the largest principal values at ten nuclei, of interstitial Zn in ZnSe, H in CaF₂, muonium in MgO and the radicals ZnH, GaO and InO, HSE06's median miss was 5%, with eight within 30%, which passes our bars of 15% and three quarters. r²SCAN's was 5%, and LAK's 6%. But the only Ga and In among them, in GaO and InO, were 46 and 68% too small in HSE06, 30 and 44% in r²SCAN, and 10 and 12% in LAK. We found no measured coupling of a vacancy, or in a film.", "series": "Hyperfine couplings: added H atoms in amorphous In–Ga oxide (In:Ga = 1:2)", "cell": {"name": "cell 6, site 169", "atoms_with_no_defect": "In24 Ga48 O108", "side_Å": 13.07, "film's_density_g/cm³": 5.82}, "charge": "0", "hydrogen_is": "H on metal", "atoms_within_4_Å_of_the_defect_or_described_below,_by_their_numbers_in_this_cell,_xyz_in_Å": "H 180: 0.00 0.00 0.00; Ga 67: 0.14 -1.81 -0.91; O 83: 0.52 0.95 2.02; O 159: 1.02 -1.99 0.73; O 82: -2.16 0.49 0.84; O 169: 2.43 0.39 0.12; O 168: -1.55 1.12 -1.83; O 101: 1.04 -0.97 -2.24; O 75: -1.72 -1.64 -1.23; Ga 58: -1.00 1.89 1.62; Ga 51: -2.66 -0.07 -0.88; Ga 53: 2.24 1.53 -1.31; Ga 37: 2.29 0.34 1.99; In 21: -0.24 0.40 -3.29; O 138: -0.96 -1.62 2.90; O 128: 1.16 1.84 -2.71; O 150: -1.59 3.10 0.34; O 115: 1.85 3.01 -0.23; Ga 39: 0.29 -2.76 2.25; Ga 59: -1.90 2.88 -1.46; In 1: -2.87 -0.78 2.30; In 2: -0.09 0.03 3.91; O 90: -0.12 -3.65 -1.46; In 0: 3.00 -2.67 0.64; Ga 70: 4.28 0.10 -0.11", "electrons": "one fewer than O²⁻, OH⁻, H⁻ and H₂ need, as with a neutral H atom or a hole on O", "energy_over_the_mean_of_the_two_neighbouring_charges'_forms_(at_−1,_the_one_that_was_searched_as_H⁻_on_metal)_in_HSE06_in_dft,_which_is_positive_if_this_form_is_never_the_stable_one_eV": 2.0, "spin's_spread": {"r²SCAN": 0.018, "LAK": 0.018, "HSE06": 0.017}, "atom_with_the_most_spin_in_its_sphere": {"r²SCAN": "H 180", "LAK": "H 180", "HSE06": "H 180"}, "nuclei,_which_are_any_H_and_the_atoms_with_the_most_spin_or_contact_density": [{"nucleus": "¹H of atom 180", "neighbours_(and_how_many_O_each_metal_has)": "Ga at 2.04 Å (4 O); nearest O at 2.29 and 2.36 Å", "spin_in_s,_p_and_d": {"r²SCAN": "0.330 0.002 0.000", "LAK": "0.335 0.002 0.000", "HSE06": "0.337 0.001 0.000"}, "isotropic_coupling_MHz": {"r²SCAN": 1261, "LAK": 1273, "HSE06": 1276}, "principal_values_MHz": {"r²SCAN": [1255, 1258, 1270], "LAK": [1266, 1269, 1283], "HSE06": [1270, 1273, 1286]}}, {"nucleus": "¹⁷O of atom 159", "neighbours_(and_how_many_O_each_metal_has)": "Ga at 1.85 Å (4 O), Ga at 1.88 Å (4 O), In at 2.09 Å (5 O)", "from_the_defect_Å": 2.36, "in_the_perfect_film": "Ga at 1.86 Å (4 O), Ga at 1.86 Å (4 O), In at 2.11 Å (5 O)", "moved_from_there_Å": 0.06, "spin_in_s,_p_and_d": {"r²SCAN": "0.005 0.040 0.000", "LAK": "0.005 0.042 0.000", "HSE06": "0.005 0.038 0.000"}, "isotropic_coupling_MHz": {"r²SCAN": -39.1, "LAK": -41.1, "HSE06": -38.2}, "principal_values_MHz": {"r²SCAN": [-30.2, -30.8, -56.4], "LAK": [-32.4, -32.9, -58.1], "HSE06": [-29.8, -30.3, -54.5]}}, {"nucleus": "¹⁷O of atom 83", "neighbours_(and_how_many_O_each_metal_has)": "Ga at 1.84 Å (5 O), Ga at 1.87 Å (5 O), In at 2.19 Å (6 O); H at 2.29 Å", "from_the_defect_Å": 2.29, "in_the_perfect_film": "Ga at 1.83 Å (5 O), Ga at 1.86 Å (5 O), In at 2.17 Å (6 O)", "moved_from_there_Å": 0.05, "spin_in_s,_p_and_d": {"r²SCAN": "0.003 0.042 0.000", "LAK": "0.003 0.046 0.000", "HSE06": "0.002 0.037 0.000"}, "isotropic_coupling_MHz": {"r²SCAN": -19.7, "LAK": -23.4, "HSE06": -17.7}, "principal_values_MHz": {"r²SCAN": [-10.9, -11.0, -37.2], "LAK": [-14.2, -14.5, -41.5], "HSE06": [-10.0, -10.0, -33.2]}}, {"nucleus": "⁶⁹Ga of atom 67", "neighbours": "O at 1.82, 1.88, 1.90 and 1.93 Å; H at 2.04 Å; nearest metal Ga at 2.87 Å", "from_the_defect_Å": 2.04, "in_the_perfect_film": "O at 1.80, 1.86, 1.88 and 1.90 Å; nearest metal Ga at 2.85 Å", "moved_from_there_Å": 0.08, "spin_in_s,_p_and_d": {"r²SCAN": "-0.006 0.005 0.019", "LAK": "-0.007 0.004 0.018", "HSE06": "-0.006 0.007 0.019"}, "isotropic_coupling_MHz": {"r²SCAN": -124, "LAK": -133, "HSE06": -117}, "principal_values_MHz": {"r²SCAN": [-97, -136, -138], "LAK": [-105, -146, -148], "HSE06": [-89, -130, -132]}}, {"nucleus": "¹¹⁵In of atom 0", "neighbours": "O at 2.04, 2.09, 2.17, 2.17 and 2.25 Å; nearest metal Ga at 3.14 Å", "from_the_defect_Å": 4.07, "in_the_perfect_film": "O at 2.05, 2.11, 2.17, 2.17 and 2.24 Å; nearest metal Ga at 3.13 Å", "moved_from_there_Å": 0.03, "spin_in_s,_p_and_d": {"r²SCAN": "0.002 0.001 0.001", "LAK": "0.002 0.001 0.001", "HSE06": "0.002 0.001 0.001"}, "isotropic_coupling_MHz": {"r²SCAN": 50.7, "LAK": 44.0, "HSE06": 42.3}, "principal_values_MHz": {"r²SCAN": [48.6, 49.0, 54.5], "LAK": [41.9, 42.1, 47.9], "HSE06": [40.4, 40.6, 45.9]}}, {"nucleus": "⁶⁹Ga of atom 51", "neighbours": "O at 1.86, 1.87, 1.88, 1.94 and 2.35 Å; nearest metal Ga at 3.10 Å", "from_the_defect_Å": 2.8, "in_the_perfect_film": "O at 1.86, 1.87, 1.88, 1.94 and 2.34 Å; nearest metal Ga at 3.10 Å", "moved_from_there_Å": 0.02, "spin_in_s,_p_and_d": {"r²SCAN": "-0.001 -0.001 0.000", "LAK": "-0.001 -0.002 -0.001", "HSE06": "-0.001 -0.001 -0.001"}, "isotropic_coupling_MHz": {"r²SCAN": -18.3, "LAK": -21.1, "HSE06": -17.0}, "principal_values_MHz": {"r²SCAN": [-17.1, -18.9, -18.9], "LAK": [-19.7, -21.7, -21.9], "HSE06": [-15.8, -17.5, -17.5]}}, {"nucleus": "⁶⁹Ga of atom 70", "neighbours": "O at 1.86, 1.89, 2.00, 2.03, 2.08 and 2.24 Å; nearest metal Ga at 2.77 Å", "from_the_defect_Å": 4.28, "in_the_perfect_film": "O at 1.87, 1.89, 2.00, 2.02, 2.08 and 2.25 Å; nearest metal Ga at 2.76 Å", "moved_from_there_Å": 0.01, "spin_in_s,_p_and_d": {"r²SCAN": "0.001 0.001 0.000", "LAK": "0.001 0.001 0.000", "HSE06": "0.001 0.001 0.000"}, "isotropic_coupling_MHz": {"r²SCAN": 17.6, "LAK": 17.9, "HSE06": 14.8}, "principal_values_MHz": {"r²SCAN": [16.6, 16.7, 19.5], "LAK": [16.9, 16.9, 20.0], "HSE06": [13.9, 13.9, 16.6]}}], "ESR_pattern's_standard_deviation_mT": {"whole": {"r²SCAN": 23.7, "LAK": 23.9, "HSE06": 23.8}, "without_the_nucleus_that_adds_most": {"r²SCAN": 7.5, "LAK": 7.4, "HSE06": 6.7}}, "run_times": ["r²SCAN single point with spin, and hyperfine couplings, in VASP (181 atoms): 1,803 s on 16 vCPUs (Intel Xeon).", "LAK single point with spin, and hyperfine couplings, in VASP (181 atoms): 2,673 s on 16 vCPUs (AMD EPYC).", "HSE06 single point with spin, and hyperfine couplings, in VASP (181 atoms): 4,286 s on 32 vCPUs (Intel Xeon)."]}